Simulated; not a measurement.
{"formula": "BaNiRhSb2", "space_group": "I-4m2", "property": "electric field gradients and quadrupole couplings", "method": {"name": "r²SCAN", "program": "our DFT code", "known_error": "In our tests on 74 crystals, 83 quadrupole couplings of various elements lay typically 10% from the measured ones, and within 25% four times in five, though small ones can be far off."}, "notes": ["The gradients are for atoms at rest. Vzz is the tensor's principal value of largest size. A coupling is the size of eQVzz/h, for the isotope's tabulated quadrupole moment Q (Stone, IAEA, INDC(NDS)-0833, 2021).", "Spin–orbit coupling is left out, which can move the gradients at and beside Sb. In our tests it moved some heavy elements' by next to nothing, and Bi's in Bi₂Se₃ by over half.", "The gradient at Ni is less sure than the known error says. In our repeats of gradients over 0.3 × 10²¹ V/m² that passed our other checks, our DFT code's and VASP's sizes differed by over a quarter at 17 of 48 sites of Ni and 12 of 44 of Ir, against 4% of all others."], "caution": "Some of these results are doubtful; see the notes after them.", "values": {"sites": {"Ba": {"Vzz_1e21_V_per_m2": -4.26, "asymmetry": 0.0, "isotope": "137Ba", "quadrupole_coupling_size_MHz": 24.3, "highest_NQR_line_MHz": 12.1}, "Ni": {"Vzz_1e21_V_per_m2": 0.39, "asymmetry": 0.0, "isotope": "61Ni", "quadrupole_coupling_size_MHz": 1.53, "highest_NQR_line_MHz": 0.763}, "Rh": {"Vzz_1e21_V_per_m2": 2.33, "asymmetry": 0.0}, "Sb": {"Vzz_1e21_V_per_m2": 16.0, "asymmetry": 0.14, "Vzz_axis": "along c", "isotope": "121Sb", "quadrupole_coupling_size_MHz": 210, "highest_NQR_line_MHz": 62.6}}}, "structure": {"cell": {"a": 4.554, "c": 11.616}, "sites": [["Ba", "2a", 0, 0, 0], ["Ni", "2c", 0, 0.5, 0.25], ["Rh", "2d", 0, 0.5, 0.75], ["Sb", "4e", 0, 0, 0.3531]], "relaxed_in": "r²SCAN", "starting_structure": "a calculated one from the Alexandria database"}, "ground_state": {"method": "r²SCAN", "program": "our DFT code", "energy_above_hull_meV_per_atom": 64, "magnetic_order": "none"}, "notes_on_the_results": {"notes": ["By Löwdin's projections, Sb's p orbital along the axis of Vzz holds 1.08 electrons, and the two across it 1.22 each on average. These counts move charge from anions to cations, so they compare only between sites with like neighbours, and to about 0.03 electron. In our tests an imbalance of under 0.2 electron followed the gradient poorly.", "At Ba, Ni and Rh, a coarser mesh of k-points may change the gradient by up to a quarter, or by 0.04 × 10²¹ V/m² where it is small."]}, "run_times": {"this_property": ["Our DFT code, r²SCAN single point with electric field gradients (5 atoms, 3,888 k-points): 21 s on 16 vCPUs (AMD EPYC).", "Our DFT code, r²SCAN single point with electric field gradients (5 atoms, 1,600 k-points): 29 s on 4 vCPUs (AMD EPYC).", "Our DFT code, r²SCAN single point (5 atoms, 864 k-points): 25 s on 4 vCPUs (AMD EPYC).", "Together these used 9.2 vCPU-minutes."]}}